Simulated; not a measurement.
{"formula": "HfIr2Pt", "space_group": "P4/mmm", "property": "Mössbauer parameters", "of": {"nucleus": "193Ir"}, "method": {"name": "r²SCAN", "program": "dft", "known_error": "These runs use's own PAW data, which differ from the ground state's."}, "notes": ["Spin–orbit coupling is left out, which can move the gradients at and beside Hf, Ir and Pt. In our tests it moved some heavy elements' by next to nothing, and Bi's in Bi₂Se₃ by over half.", "The line was fitted to shifts from −2.26 to +0.26 mm/s, so one outside that range may be further off."], "structure": {"cell": {"a": 3.984, "c": 3.906}, "sites": [["Hf", "1a", 0, 0, 0], ["Ir", "2e", 0, 0.5, 0.5], ["Pt", "1c", 0.5, 0.5, 0]], "relaxed_in": "r²SCAN", "starting_structure": "a calculated one from the Alexandria database"}, "values": {"sites": {"Ir": {"isomer_shift_mm_per_s": 0.28, "quadrupole_splitting_mm_per_s": 0.8, "Vzz_1e21_V_per_m2": 5.11, "asymmetry": 0.34, "Vzz_axis": "along c"}}}, "ground_state": {"method": "r²SCAN", "program": "dft", "energy_above_hull_meV_per_atom": 9, "magnetic_order": "none"}, "notes_on_the_results": {"notes": ["The parameters are for atoms at rest. Velocities are for the γ ray of 73 keV. The splitting has the sign of eQVzz, for the ground level's tabulated quadrupole moment Q of +751 mb (Stone, IAEA, INDC(NDS)-0833, 2021).", "By Löwdin's projections in the DFT code, Ir's d orbitals hold 7.96 electrons, and dxy + dx²−y² − (dxz + dyz)/2 − dz² is −0.06, with z along the axis of Vzz. These counts move charge from anions to cations, so they compare only between sites with like neighbours, and to about 0.03 electron. A positive imbalance makes Vzz more positive, but uneven p orbitals, which aren't counted, often outweigh it.", "The isomer shift is against Ir metal, from the density at the nucleus by a straight line that is fitted to the measured shifts of 7 sites. So few sites make the known error itself unsure, and five of them are complex ions, which we calculated in salts of our own choice."]}, "run_times": {"this_property": ["r²SCAN single point with electric field gradients (4 atoms, 15,680 k-points): 54 s on 4 vCPUs (Intel Xeon).", "r²SCAN single point with electric field gradients on a coarser k-mesh as a check (4 atoms, 6,300 k-points): 74 s on 4 vCPUs (Intel Xeon).", "r²SCAN single point (4 atoms, 3,380 k-points): 26 s on 4 vCPUs (AMD EPYC).", "Together these used 10 vCPU-minutes."]}}